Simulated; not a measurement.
{"formula": "Cs3Np3SnS8", "space_group": "R-3m", "property": "relaxed structure and formation energy", "method": {"name": "r²SCAN+rVV10", "program": "dft", "known_error": "On compounds of Pa to Cm in our tests, with or without rVV10, it missed over 50 measured formation enthalpies by 0.07 to 0.08 eV per atom and 147 volumes by 2.2% on average."}, "notes": ["A learned potential took the relaxation's first steps, and DFT finished it. No distortion of lower symmetry was looked for, except any that an order of spins or orbitals brings, so the crystal may be unstable against one.", "The values with spin–orbit coupling rest on a further run, with no atom moved and the spins started along c. All the others leave it out. With Pa to Cm we haven't tested the coupling's effect on the formation energy against measurement, and it can differ much between functionals and between programs.", "The hull is built from a list of measured and predicted phases of these elements, in the same method. Most of those were relaxed by a learned potential and then loosely by DFT, which in a few left the potential's cell as it was.", "In our tests the cohesive energies of Th to Cm missed by up to 1 eV per atom.", "The states at the Fermi level are averaged over about 0.1 eV.", "A label such as S1 counts that element's sites, in the structure's order.", "The formation energy is relative to bcc Cs, α-Np, grey Sn and orthorhombic S₈.", "Our list of phases has no other structure of this formula, so none was compared.", "A partly filled 5f shell has several states in r²SCAN, and a calculation can end in one that is up to 0.1 eV per atom above the lowest, with another gap and another ranking of the magnetic orders.", "The moments on neptunium are the spins alone, without the orbital moment, which opposes the spin and is usually as large or larger. The real moments on neptunium, and their order, may be quite different, or they may vanish.", "Neptunium has no stable isotope, so this crystal is radioactive.", "r²SCAN puts the filled 5f levels of neptunium too high and the empty ones too low, which can close a gap.", "r²SCAN+rVV10 can give a metal moments that are too large, or that the real one lacks, and can choose the wrong order."], "caution": "Some of these results are doubtful; see the notes after them.", "structure": {"cell": {"a": 8.18, "c": 24.239}, "sites": [["Cs", "9d", 0.5, 0, 0.5], ["Np", "9e", 0.5, 0, 0], ["Sn", "3a", 0, 0, 0], ["S", "6c", 0, 0, 0.2724], ["S", "18h", 0.17, 0.83, 0.6078]], "relaxed_in": "r²SCAN+rVV10", "before_relaxation": {"source": "a calculated one from the Alexandria database", "space_group": "R-3m", "cell": {"a": 8.257, "c": 24.132}, "sites": [["Cs", "9d", 0.5, 0, 0.5], ["Np", "9e", 0.5, 0, 0], ["Sn", "3a", 0, 0, 0], ["S", "6c", 0, 0, 0.2741], ["S", "18h", 0.1574, 0.8426, 0.608]]}}, "values": {"formation_energy_eV_per_atom": -1.644, "energy_above_hull_meV_per_atom": 52, "cohesive_energy_eV_per_atom": 4.65, "band_gap_eV": 0.0, "states_at_fermi_level_per_eV_per_atom": 0.32, "unenhanced_sommerfeld_coefficient_mJ_per_K2_per_mol_of_atoms": 0.75, "density_g_per_cm3": 5.27, "volume_Å3_per_atom": 31.21, "magnetic_order": "antiferromagnetic", "kind_of_order_is_decided_in_this_method": false, "net_moment_μB_per_formula_unit": 0.0, "formation_energy_with_spin_orbit_eV_per_atom": -1.611, "band_gap_with_spin_orbit_eV": 0.0, "states_at_fermi_level_with_spin_orbit_per_eV_per_atom": 0.41, "dimensions_of_bonding": 3, "is_polar": false, "nearest_neighbours_Å": {"Sn–S": 2.72, "Np–S": 2.78, "Cs–S": 3.48}, "neighbours": {"Cs": "6 S (2 at 3.48 and 4 at 3.51 Å)", "Np": "6 S (4 at 2.78 and 2 at 2.79 Å) [NpS₆ octahedron, angles 83 to 97°]", "Sn": "6 S at 2.72 Å [SnS₆ octahedron, angles 85 to 95°]", "S1": "3 Np at 2.79 Å and 3 Cs at 3.48 Å", "S2": "1 Sn at 2.72 Å, 2 Np at 2.78 Å and 2 Cs at 3.51 Å"}, "lowest_mixture_of_other_formulas": [{"formula": "Np3S5", "space_group": "Pnma", "share_of_atoms": 0.533, "formation_energy_eV_per_atom": -2.07, "structure_is_from": "the Materials Project"}, {"formula": "Cs3SnS3", "space_group": "C2/c", "share_of_atoms": 0.467, "formation_energy_eV_per_atom": -1.268, "structure_is_by_analogy": true}], "energy_above_that_mixture_meV_per_atom": 52}, "notes_on_the_results": {"notes": ["Through its 6 S, Np shares edges with 4 Np and 2 Sn. Through its 6 S, Sn shares edges with 6 Np. That count leaves out Cs.", "The magnetic order is undecided, since the lowest states are too close to rank with confidence."]}, "run_times": {"relaxation_and_ground_state": ["The learned potential PET-OMat, first guess at the structure, which DFT may not use (15 atoms): 9 s on 4 vCPUs (Intel Xeon).", "r²SCAN+rVV10 single point (15 atoms, 25 k-points, spin-polarised): 7.2 min on 4 vCPUs (Intel Xeon).", "r²SCAN+rVV10 single point, 11 runs (spin-polarised): from 58 s (15 atoms, 100 k-points, light settings) to 39 min (30 atoms, 64 k-points, light settings) on 16 vCPUs, summing to 1.8 h.", "r²SCAN+rVV10 relaxation (15 atoms, 108 k-points, spin-polarised, 7 steps): 6.5 min on 16 vCPUs (Intel Xeon).", "r²SCAN+rVV10 relaxation, 2 runs (15 atoms, spin-polarised): 25 min (200 k-points, 5 steps) and 27 min (108 k-points, 8 steps) on 32 vCPUs (Intel Xeon).", "r²SCAN+rVV10 relaxation, with its SCF unconverged, 2 runs (15 atoms, spin-polarised): 6.8 min (108 k-points) and 7.1 min (200 k-points) on 16 vCPUs (Intel Xeon).", "r²SCAN+rVV10 single point with band energies (30 atoms, 100 k-points, bands at 35 k-points, spin-polarised): 4.6 min on 16 vCPUs (Intel Xeon).", "r²SCAN+rVV10 single point with density of states (30 atoms, 25 k-points, 200-point k-mesh for the density of states, spin-polarised): 2.5 min on 16 vCPUs (Intel Xeon).", "r²SCAN+rVV10+SOC single point with density of states (30 atoms, 25 k-points, 200-point k-mesh for the density of states): 33 min on 16 vCPUs (Intel Xeon).", "Together these used 73 vCPU-hours."]}}